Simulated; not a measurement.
{"formula": "NaCeMnWO6", "space_group": "R3m", "property": "magnetic ground state among collinear orders", "method": {"name": "r²SCAN+U (U = 1 eV on Ce, 1.7 eV on Mn and 3 eV on W)", "program": "dft", "known_error": "On oxides and halides with a U in our tests, it told rightly whether a magnet has a net moment or is an antiferromagnet in 158 of 184, missed measured ordered moments by 0.3 μB on average, and gave an order to 10 of 11 that really have none."}, "notes": ["The moments are spins alone, and a site's is that within a sphere whose radius is about 0.4 of its atom's shortest bond.", "The values with spin–orbit coupling rest on a further run, with no atom moved and the spins started along c. All the others leave it out. A small change in Ce's spin doesn't show that the coupling matters little.", "In our tests on oxides, the gap in r²SCAN with a U missed measured ones by 0.5 eV on average, and was about as often too wide as too narrow."], "caution": "Some of these results are doubtful; see the notes after them.", "values": {"magnetic_order": "antiferromagnetic", "kind_of_order_is_decided_in_this_method": true, "net_moment_μB_per_formula_unit": 0.0, "site_moments_μB": {"Ce": [0.96, -0.96], "Mn": [4.06, -4.06]}, "with_spin_orbit": {"sizes_of_spin_moments_μB": {"Ce": 0.95, "Mn": 4.06}}, "without_it_on_the_same_k_points": {"sizes_of_spin_moments_μB": {"Ce": 0.96, "Mn": 4.06}}, "list_of_orders": [{"order": "the ground state's order (spins opposed in 2/3 of the Mn–Mn pairs at 5.68 Å and 1/3 of the Ce–Mn pairs at 3.39 Å)", "energy_meV_per_magnetic_atom": -6.0}, {"order": "spins opposed in half of the Mn–Mn pairs at 5.68 Å and 1/3 of the Ce–Mn pairs at 3.39 Å", "energy_meV_per_magnetic_atom": -5.9}, {"order": "spins opposed in half of the Mn–Mn pairs at 5.68 Å and 2/3 of the Ce–Mn pairs at 3.39 Å", "energy_meV_per_magnetic_atom": -5.4}, {"order": "parallel spins", "energy_meV_per_magnetic_atom": 0}, {"order": "Ce opposed to Mn (spins opposed in none of the Mn–Mn pairs at 5.68 Å and all of the Ce–Mn pairs at 3.39 Å)", "energy_meV_per_magnetic_atom": 2.7}]}, "structure": {"cell": {"a": 5.675, "c": 13.9}, "sites": [["Na", "3a", 0, 0, 0], ["Ce", "3a", 0, 0, 0.4932], ["Mn", "3a", 0, 0, 0.7652], ["W", "3a", 0, 0, 0.267], ["O", "9b", 0.1513, 0.8487, 0.3608], ["O", "9b", 0.1711, 0.8289, 0.865]], "relaxed_in": "r²SCAN+U (U = 1 eV on Ce, 1.7 eV on Mn and 3 eV on W)", "starting_structure": "a calculated one from the Alexandria database"}, "ground_state": {"method": "r²SCAN+U", "program": "dft", "energy_above_hull_meV_per_atom": 98}, "notes_on_the_results": {"notes": ["By their coarse meshes of k-points, the list's energies can be several meV off.", "The crystal's relaxation began in space group F-43m with 10 atoms in the primitive cell, and didn't keep that symmetry.", "Mn spins are opposed in 2/3 of the Mn–Mn pairs at 5.68 Å and in none at 8.03 Å. Ce spins are opposed in 2/3 of the Ce–Ce pairs at 5.68 Å and in none at 8.03 Å. The spins form (012) layers 1.8 to 2.2 Å apart, two up and two down. In the usual cubic axes of the undistorted crystal, they are (100) layers.", "This is the lowest state found from eight collinear starts. The list's distances and energies, per Ce or Mn atom, are from rougher runs with fewer k-points, on the structure relaxed from parallel spins. With the full k-points, and relaxed only where that promised a gain, this state lies 5.9 meV per Ce or Mn atom below parallel spins. Relaxing this order promised next to no gain, so its structure is the one to which the parallel start relaxed. In rougher runs, whose k-points may differ, another magnetic order lies only 0.1 meV per Ce or Mn atom above the one that is given, and has a gap in r²SCAN+U that is about 0.4 eV wider. The list leaves out further states, from −5.0 up.", "The electrons with a U may settle in several states, and this is the lowest that a search found in this cell. The orbitals with a U have less symmetry than the starting structure, and the atoms were free to follow. An order of f orbitals can distort a crystal far more here than it really does. The moment on Ce is the spin alone, without the orbital moment, which opposes the spin and is usually larger."]}}